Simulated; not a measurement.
{"formula": "YAlGe", "space_group": "P-6m2", "property": "orbital make-up of the electronic states", "method": {"name": "r²SCAN, with Löwdin's projections of the states", "program": "our DFT code", "known_error": "In our tests on 61 crystals, our DFT code and VASP agreed within 0.05 eV on a centre and 1 point on a share nine times in ten, but another choice of orbitals often changes a share by 10 to 60% of itself, and typically moves a centre by 0.1 eV, or by 0.3 for an early metal's d and 0.7 for a metal's p."}, "notes": ["Our DFT code projects the states on free atoms' orbitals, made orthogonal by Löwdin's method, and our own script averages over energy, so counts and shares are approximate.", "A shell's centre is the mean energy of the middle 80% of its filled states, over all its element's atoms, and its marks are the means around their 10% and 90% points. Its count includes its share of the bonds, so a formally empty shell has one too.", "Energies are from the Fermi level, and states are counted down to −17 eV. A shell may have gaps between its marks, so its centre is a mean and needn't be a level. Weight in a distant band can pull a mark far out, and the centre too.", "Densities of states are of both spins, and are converged to about 5%, except beside narrow peaks and in dips. Those at the Fermi level are averaged over about 0.1 eV, so beside a steep edge they take in its tail.", "The rest of the states lies in shells that aren't named, such as most elements' outer s, or in no orbital, as between the atoms. Most metals' empty p shells aren't projected on, so their neighbours' counts and shares take in part of that weight.", "The d shell of Y is wide enough to take in part of the neighbours' states, so its weight in the filled states and at the Fermi level can be too high."], "structure": {"cell": {"a": 4.208, "c": 4.047}, "sites": [["Y", "1a", 0, 0, 0], ["Al", "1d", "1/3", "2/3", 0.5], ["Ge", "1f", "2/3", "1/3", 0.5]], "relaxed_in": "r²SCAN", "starting_structure": "a calculated one from the Alexandria database"}, "values": {"filled_shells": {"Y 4d": {"electrons_per_atom": 2.3, "centre_eV": -2.53, "lower_mark_eV": -7.6, "upper_mark_eV": -0.6}, "Al 3p": {"electrons_per_atom": 2.1, "centre_eV": -4.22, "lower_mark_eV": -10.2, "upper_mark_eV": -1.4}, "Ge 4s": {"electrons_per_atom": 1.2, "centre_eV": -10.14, "lower_mark_eV": -11.2, "upper_mark_eV": -6.2}, "Ge 4p": {"electrons_per_atom": 3.1, "centre_eV": -3.85, "lower_mark_eV": -6.7, "upper_mark_eV": -1.8}}, "states_at_the_fermi_level_per_eV_per_atom": 0.16, "mean_states_per_eV_per_atom_in_ranges_from_the_fermi_level": {"−1.5 to 0 eV": 0.29, "−0.3 to 0 eV": 0.17, "0 to 0.3 eV": 0.17, "0 to 1.5 eV": 0.48}, "shares_at_the_fermi_level_percent": {"Y 4d": 44, "Al 3p": 21, "Ge 4p": 9, "Ge 4s": 8, "the rest": 17}, "states_at_the_fermi_level_per_eV_per_atom_of_its_element": {"Y 4d": 0.22, "Al 3p": 0.1, "Ge 4s": 0.04, "Ge 4p": 0.046}}, "ground_state": {"method": "r²SCAN", "program": "our DFT code", "energy_above_hull_meV_per_atom": 45, "magnetic_order": "none"}, "notes_on_the_results": {"notes": ["Within 1.5 eV of the Fermi level the density of states, per eV and atom and averaged over about 0.1 eV, is highest (0.73) at +0.75 eV. Within 1.5 eV of the Fermi level it is lowest (0.13) at +0.05 eV.", "The remaining notes are on the crystal's structure and ground state.", "The crystal lies 45 meV per atom above another structure of this formula, a measured one (COD 9007848) in space group Cmcm."]}, "run_times": {"this_property": ["Our DFT code, r²SCAN single point with density of states (3 atoms, 900 k-points, 5,184-point k-mesh for the density of states): 11 s on 4 vCPUs (AMD EPYC)."]}}